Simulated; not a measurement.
{"formula": "ScIn4Cl7", "space_group": "C2/m", "property": "relaxed structure and formation energy", "method": {"name": "r²SCAN+rVV10", "program": "dft"}, "notes": ["A learned potential took the relaxation's first steps, and DFT finished it. No distortion of lower symmetry was looked for, except any that an order of spins or orbitals brings, so the crystal may be unstable against one.", "The hull is built from a list of measured and predicted phases of these elements, in the same method. Most of those were relaxed by a learned potential and then loosely by DFT, which in a few left the potential's cell as it was.", "In our tests the cohesive energies of 22 transition metals missed by 0.4 eV per atom on average, and a compound carries its elements' errors in proportion.", "A label such as In1 counts that element's sites, in the structure's order.", "Our list of phases has no other structure of this formula, so none was compared.", "The gap of a halide in r²SCAN+rVV10 is typically 25 to 35% too narrow, by our tests."], "structure": {"cell": {"a": 19.827, "b": 5.031, "c": 7.133, "beta": 105.82}, "sites": [["Sc", "2a", 0, 0, 0], ["In", "4i", 0.3075, 0, 0.7732], ["In", "4i", 0.4195, 0, 0.3696], ["Cl", "2b", 0, 0.5, 0], ["Cl", "4i", 0.0761, 0, 0.3369], ["Cl", "4i", 0.1083, 0, 0.8878], ["Cl", "4i", 0.2769, 0, 0.3449]], "relaxed_in": "r²SCAN+rVV10", "before_relaxation": {"source": "a calculated one from the Alexandria database", "space_group": "C2/m", "cell": {"a": 21.159, "b": 5.02, "c": 7.533, "beta": 107.59}, "sites": [["Sc", "2a", 0, 0, 0], ["In", "4i", 0.3098, 0, 0.7544], ["In", "4i", 0.4181, 0, 0.37], ["Cl", "2b", 0, 0.5, 0], ["Cl", "4i", 0.0739, 0, 0.3273], ["Cl", "4i", 0.1013, 0, 0.8935], ["Cl", "4i", 0.2804, 0, 0.3409]]}}, "values": {"formation_energy_eV_per_atom": -1.482, "energy_above_hull_meV_per_atom": 32, "cohesive_energy_eV_per_atom": 3.48, "band_gap_eV": 1.76, "gap_is_direct": true, "least_direct_gap_eV": 1.76, "density_g_per_cm3": 3.65, "volume_Å3_per_atom": 28.53, "magnetic_order": "none", "dimensions_of_bonding": 3, "is_polar": false, "nearest_neighbours_Å": {"Sc–Cl": 2.47, "In–Cl": 2.78}, "neighbours": {"Sc": "6 Cl (2 at 2.47, 2 at 2.49 and 2 at 2.52 Å) [ScCl₆ octahedron]", "In1": "3 Cl (1 at 2.95 and 2 at 3.01 Å) [InCl₃, with angles of 77 and 113°; 4 more Cl at 3.57 to 3.64 Å]", "In2": "5 Cl (1 at 2.78, 2 at 3.07 and 2 at 3.26 Å) and 1 In at 3.23 Å [1 more Cl at 3.43 Å]", "Cl1": "2 Sc at 2.52 Å (180° apart)", "Cl2 and Cl3": "1 Sc at 2.47 to 2.49 Å and 2 In at 3.07 to 3.26 Å", "Cl4": "4 In (1 at 2.78, 1 at 2.95 and 2 at 3.01 Å)"}, "lowest_mixture_of_other_formulas": [{"formula": "ScIn3Cl6", "space_group": "C2/c", "share_of_atoms": 0.833, "formation_energy_eV_per_atom": -1.614, "structure_is_by_analogy": true}, {"formula": "In7Cl9", "space_group": "Pa-3", "share_of_atoms": 0.148, "formation_energy_eV_per_atom": -1.137, "structure_is_from": "the Materials Project"}, {"formula": "In", "share_of_atoms": 0.018}], "energy_above_that_mixture_meV_per_atom": 32}, "notes_on_the_results": {"notes": ["Through its 6 Cl, Sc shares corners with 2 Sc (Sc–Cl–Sc 180°) and 8 In. Through its 3 Cl, In1 shares edges with 2 In, and corners with 5 In (In–Cl–In 91 to 120°). Through its 5 Cl, In2 shares edges with 2 In, and corners with 4 Sc and 3 In (In–Cl–In 91 to 120°).", "The formation energy is relative to hcp Sc (ferromagnetic in r²SCAN+rVV10, unlike the real metal; the moments lower that metal by about 40 meV per Sc atom), fcc In and Cl₂ molecules.", "No moments survive from a start with parallel spins.", "The band gap is direct, at the zone-boundary point k = (1, 0, 0). The valence bands are as high at a point near k = (0.36, 0.45, −0.24), to within 0.01 eV. The conduction bands are as low at Γ, to within 0.01 eV. Here k is in the reciprocal axes of the conventional cell."], "on_the_method": {"known_error": "On compounds with a large volume per atom in our tests, it missed measured formation enthalpies by 0.06 eV per atom and volumes by 1.7% on average. Its competing phases and elements may have used any of our builds. Put on one zero, their energies agreed within 0.13 meV per atom in nine of ten, but about one magnetic run in fifty ended in another state."}}, "run_times": {"relaxation_and_ground_state": ["The learned potential PET-MAD, first guess at the structure, which DFT may not use (12 atoms): 11 s on 4 vCPUs (Intel Xeon).", "r²SCAN+rVV10 single point (12 atoms, 36 k-points, spin-polarised): 21 s on 4 vCPUs (Intel Xeon).", "r²SCAN+rVV10 relaxation, 2 runs (12 atoms): 11 s (36 k-points, 9 steps) and 15 s (120 k-points, 2 steps) on 16 vCPUs.", "r²SCAN+rVV10 single point with band energies, 2 runs (12 atoms, 36 k-points): 6 s (bands at 47 k-points) and 7 s (bands at 77 k-points) on 16 vCPUs (AMD EPYC).", "r²SCAN+rVV10 single point with band energies (12 atoms, 36 k-points, bands at 17 k-points): 9 s on 4 vCPUs (AMD EPYC).", "Together these used 13 vCPU-minutes."]}}